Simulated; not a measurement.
{"formula": "YbLu2Po4", "space_group": "P2/m", "property": "plasma frequency and Fermi velocity", "method": {"name": "r²SCAN+rVV10", "program": "The DFT code and BoltzTraP2 26.3.1", "known_error": "In our tests on 28 metals, its plasma frequencies missed the measured ones by 13% in the median and were mostly too high, most of all in the magnets Fe and FeSn, at 1.7 and 2.6 times the measured."}, "notes": ["BoltzTraP2 interpolated the bands from 666 irreducible k-points. The sums over the Fermi surface are at 300 K, without spin–orbit coupling. The plasma frequency is Drude's, unscreened. All electrons are taken to have one mean free path λ, which isn't calculated. Correlations that make electrons heavier are left out.", "The remaining notes are on the crystal's structure and ground state.", "Nearly all the compounds of Po from which the hull is built are copies of like elements' compounds, so a missing competing phase is likelier than usual.", "r²SCAN binds trivalent Yb too weakly, by about 0.6 eV for each Yb atom beyond its usual error, and divalent YbCl₂ by 0.4, in our tests against measurement. It also puts Yb's filled 4f levels too high, which narrows the gap of a compound of divalent Yb or closes it."], "caution": "Some of these results are doubtful; see the notes after them.", "structure": {"cell": {"a": 7.539, "b": 4.389, "c": 7.687, "beta": 108.15}, "sites": [["Yb", "1a", 0, 0, 0], ["Lu", "1f", 0, 0.5, 0.5], ["Lu", "1g", 0.5, 0, 0.5], ["Po", "2m", 0.2523, 0, 0.745], ["Po", "2n", 0.2628, 0.5, 0.2499]], "relaxed_in": "r²SCAN+rVV10", "starting_structure": "a guess, made by putting other elements into another crystal's structure, with its cell estimated from like compounds, by learned potentials and a fit to DFT's volumes"}, "values": {"plasma_frequency_eV": 0.52, "rms_fermi_velocity_1e5_m_per_s": 1.78, "resistivity_times_mean_free_path_1e-16_ohm_m2": 511, "lowest_plasma_frequency_eV": 0.25, "highest_plasma_frequency_eV": 0.62, "resistivity_times_mean_free_path_along_best_axis_1e-16_ohm_m2": 388, "resistivity_times_mean_free_path_along_worst_axis_1e-16_ohm_m2": null}, "ground_state": {"method": "r²SCAN+rVV10", "program": "dft", "energy_above_hull_meV_per_atom": 9, "magnetic_order": "none"}, "notes_on_the_results": {"notes": ["The plasma frequency is 0.62 eV along [101], 0.61 along b and 0.25 along [10−1], with a root mean square of 0.52. On their own k-mesh, these sums have 0.11 states per eV and atom at the Fermi level.", "The resistivity times λ is 388 × 10⁻¹⁶ Ω m² at 4° from [101], 405 along b and 1200 at 5° from [10−1], with a harmonic mean of 511. A product of over 999 isn't given as a value, since it is only rough, and the k-mesh's noise can make it far too low.", "In this method it has few carriers, whose number rests on a slight overlap of the bands, so these figures are only rough.", "The remaining notes are on the crystal's structure and ground state.", "The ground state's bands, in r²SCAN+rVV10, touch or overlap only slightly, and that functional can close a real gap.", "Spin–orbit coupling takes the ground state's density of states at the Fermi level from 0.18 to 1.37 per eV per atom. So large a change may come from a sharp peak, and is then unreliable."]}, "run_times": {"this_property": ["r²SCAN+rVV10 single point with band energies, 5 runs (7 atoms, 200 k-points): from 41 s (bands at 100 k-points) to 82 s (bands at 666 k-points) on 16 vCPUs (Intel Xeon), summing to 5.0 min.", "BoltzTraP2, band interpolation and Boltzmann transport, 3 runs (7 atoms, 9 bands): from 4 s (100 irreducible k-points) to 7 s (666 irreducible k-points) on 4 vCPUs (Intel Xeon), summing to 15 s.", "Together these used 81 vCPU-minutes."]}}